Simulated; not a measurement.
{"formula": "Rb2Y2PaSe6", "space_group": "C2/m", "property": "refractive index and optical absorption", "method": {"name": "r²SCAN+rVV10 by independent particles, moved to HSE06's gap, without excitons, local fields, phonons or spin–orbit coupling", "program": "dft", "known_error": "We have no test on magnets, and in our tests on 54 other crystals with direct gaps over 1.2 eV, it missed the refractive index measured below the gap by 3% on average."}, "notes": ["Spin–orbit coupling, which is left out, splits a partly filled f shell, and may change the gap and this spectrum markedly.", "The onsets share the error of HSE06's gap. We have no test on such magnets, and in our tests on four magnetic dioxides of actinides HSE06 missed the measured gap by 0.3 eV on average.", "Coordinates of k are in the reciprocal axes of the conventional cell.", "The remaining notes are on the crystal's structure and ground state.", "Few compounds of Pa have been made, so a missing competing phase is likelier than usual.", "A partly filled 5f shell has several states in r²SCAN, and a calculation can end in one that is up to 0.1 eV per atom above the lowest, with another gap and another ranking of the magnetic orders.", "r²SCAN puts the filled 5f levels of protactinium too high and the empty ones too low, so the real gap may be much wider than r²SCAN's.", "With spin–orbit coupling a gap in r²SCAN+rVV10 is usually too narrow, so it needn't be nearer the real one than the gap without.", "r²SCAN+rVV10 can choose the wrong magnetic order, or give one to a crystal that really has none."], "caution": "Some of these results are doubtful; see the notes after them.", "values": {"refractive_index_at_long_wavelengths": 2.16, "electronic_permittivity": 4.67, "refractive_index_at_589_nm": 2.34, "refractive_index_at_589_nm_by_polarisation": {"perpendicular to the ab plane": 2.14, "along b": 2.44, "along a": 2.44}, "birefringence_at_long_wavelengths": 0.157, "birefringence_at_589_nm": 0.306, "abbe_number": null, "onset_of_direct_absorption_at_1_per_μm_eV": 2.16, "onset_above_band_gap_eV": 0.03, "onset_of_direct_absorption_at_10_per_μm_eV": 4.37, "direct_absorption_at_589_nm_per_μm": 0, "efficiency_of_an_ideal_solar_cell_0.5_μm_thick_by_direct_absorption_percent": 13.8}, "structure": {"cell": {"a": 7.218, "b": 12.504, "c": 8.401, "beta": 106.77}, "sites": [["Rb", "4g", 0, 0.1675, 0], ["Y", "4h", 0, 0.3335, 0.5], ["Pa", "2c", 0, 0, 0.5], ["Se", "4i", 0.2673, 0, 0.305], ["Se", "8j", 0.2317, 0.1662, 0.6952]], "relaxed_in": "r²SCAN+rVV10", "starting_structure": "a calculated one from the Alexandria database"}, "ground_state": {"method": "r²SCAN+rVV10", "program": "dft", "energy_above_hull_meV_per_atom": 3, "magnetic_order": "ferromagnetic", "kind_of_order_is_decided_in_this_method": false}, "notes_on_the_results": {"notes": ["Every transition is moved up by 1.32 eV, which makes the least direct gap 2.13 eV, as in HSE06. That is also its band gap.", "The transition across r²SCAN+rVV10's least direct gap, at the zone-boundary point k = (0, 1, 0), is weak: its Kane energy 2|p|²/m is 0.04 eV, as a mean over polarisations. The first transition at that point whose mean Kane energy is 1 eV or more lies 2.28 eV higher.", "Some polarisation reaches 1 per μm at 2.15 eV, but from 3.38 to 4.08 eV none does, and only at 4.16 eV do they all. The first polarisation lies along a and the last along c, 76° apart. In between, the strongest absorption falls back to 0.12 per μm, at 3.47 eV.", "Up to 9 eV, the mean ε₂, smoothed by 0.1 eV, has peaks of 0.69 at 2.3 eV, 6.7 at 4.8 eV and 7.1 at 7.9 eV.", "The mean index doesn't rise from 656 nm to 486, where it is 2.26 and 2.25, so it has no Abbe number.", "Sunlight (AM1.5G) offers 11.9 mA/cm² above the band gap of 2.13 eV, of which a film 500 nm thick on a mirror, with no reflection at its front, absorbs 8.2. With only the radiative loss of a perfect absorber with that gap, a film's efficiency would be 13.8%. That is as uncertain as the absorption near the edge.", "The shift exceeds the gap that it corrects, so the strength of the absorption near the edge is uncertain. Where that absorption is strong, the index is uncertain too, even at long wavelengths. In a magnet one shift for all transitions is crude, and those within an ion's own shell, which colour many such crystals, are missing. With Pa, spin–orbit coupling could lower the edge by anything from almost nothing to about 1.2 eV, and no value from this spectrum is corrected for that. If p, d or f levels of Pa form a band edge, spin–orbit coupling mixes them, which can brighten a weak or forbidden transition, though not one that parity forbids, and can shrink the spread between polarisations. r²SCAN+rVV10 misplaces the f levels of Pa, so the transitions from or to them are unreliable.", "A weaker band lies below the main absorption, and the onset at 1 per μm may be either's.", "The remaining notes are on the crystal's structure and ground state.", "The ground state's moments on protactinium are the spins alone, without the orbital moments that spin–orbit coupling brings. The real moments on protactinium, and their order, may be quite different, or they may vanish.", "The magnetic order is undecided, since the lowest states are too close to rank with confidence. The spins lie 7.2 Å or more apart and hardly couple, so they would be paramagnetic at all but the lowest temperatures."]}, "run_times": {"this_property": ["HSE06 single point with band energies, 2 runs (11 atoms, 3×3×3 k-mesh, bands at 5 k-points, spin-polarised): 2.9 to 3.7 min each on 16 vCPUs (AMD EPYC).", "PBEsol+U single point, with its SCF unconverged (11 atoms, 8 k-points, spin-polarised): 32 s on 4 vCPUs (AMD EPYC).", "PBEsol+U single point, 2 runs (11 atoms, 8 k-points, spin-polarised): 6 s to 1.8 min each on 4 vCPUs (AMD EPYC).", "PBEsol+U search for the lowest filling of the orbitals (11 atoms, 8 k-points, spin-polarised, light settings): 43 s on 4 vCPUs (Intel Xeon).", "r²SCAN+rVV10 single point with independent-particle optics, 2 runs (11 atoms, 100 k-points, spin-polarised): 34 s (1 k-point for the optics, 41 empty bands) and 12 min (85 empty bands, k·p interpolation between the k-points) on 16 vCPUs.", "Together these used 5.4 vCPU-hours."]}}